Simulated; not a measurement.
{"formula": "BiF5", "space_group": "I4/m", "property": "point defect", "of": {"defect": "interstitial F"}, "method": {"name": "HSE06 supercell at one k-point, with the atoms held where r²SCAN+rVV10 left them after a search in PBEsol, and corrected for its size", "program": "VASP 6.6.1, with our DFT code for the band gap and the permittivities, and pydefect 0.10.1 for the correction", "known_error": "This sort of defect wasn't checked systematically, but donors' levels deeper than 0.1 eV were 0.3 eV from measured ones on average, and anion vacancies' 0.5 eV; it binds localised holes less deeply than our study in r²SCAN, by up to 2 eV in the widest gaps."}, "notes": ["Charges from +1 to −1 were calculated, in a supercell of 60 atoms whose images lie 9.9 Å apart. There, at one mean-value k-point, away from Γ, VASP relaxed eleven defect structures with PBEsol, and then, with r²SCAN+rVV10, the best at each charge that the defect held. A relaxation stops, often at its first step in the second functional, once it is predicted to gain under 4 meV more in the first or 8 meV in the second, and that gain is counted. One that runs out of steps may have up to 50 meV left. The size correction (after Kumagai and Oba) uses a static permittivity of 4.3 to 12.9 by axis.", "Only its likeliest places were calculated, so a lower one may have been missed. Only the nearest neighbours are listed, so longer bonds may be left out.", "In such a compound of Bi, HSE06's gap may be too wide as well as too narrow, and the levels' depths err with it.", "The remaining notes are on the crystal's structure and ground state.", "The gap of a halide in r²SCAN+rVV10 is typically 25 to 35% too narrow, by our tests."], "caution": "Some of these results are doubtful; see the notes after them.", "structure": {"cell": {"a": 6.29, "c": 4.26}, "sites": [["Bi", "2a", 0, 0, 0], ["F", "2b", 0, 0, 0.5], ["F", "8h", 0.1019, 0.2955, 0]], "relaxed_in": "r²SCAN+rVV10", "starting_structure": "a measured one from the Crystallography Open Database"}, "values": {"host_band_gap_eV": 4.11, "stable_charges": [1, -1], "further_charges_may_be_stable": true, "transition_levels": [{"charges": "+1/-1", "above_valence_band_eV": 1.9, "below_conduction_band_eV": 2.22}]}, "ground_state": {"method": "r²SCAN+rVV10", "program": "our DFT code", "energy_above_hull_meV_per_atom": 0, "magnetic_order": "none"}, "notes_on_the_results": {"notes": ["VASP then ran HSE06 on four of the defect's structures and on the perfect cell, with the atoms held. Those are the states that were stable in r²SCAN or might become so, and the hybrid hasn't tested any other charge. The valence-band top is the perfect cell's highest level, moved by r²SCAN's step from its k-point to the true top, and the gap of 4.1 eV is HSE06's by our DFT code. These values leave out spin–orbit coupling, which widens the ground state's gap by 0.04 eV.", "As the Fermi level rises through the gap, the defect's charge goes from +1 to −1. (+1/−1) lies 1.90 eV above the valence-band top and 2.22 eV below the conduction-band bottom. It takes more than one electron at once, but there the charge 0 lies 0.08 eV higher, so near that a negative U isn't shown.", "Counting from the valence-band top, the study from r²SCAN+rVV10's energies, in the same gap, has (+1/0) unsettled at 1.57 eV; (0/−1) at 2.35 eV. That study's energy at a charge of 0 isn't plain r²SCAN's, whose self-interaction tends to spread a carrier. The trapped hole's energy is taken from its orbital, as calculated in the same structure without that carrier.", "At a charge of −1, it has 2 Bi at 2.19 Å and 5 F at 2.32 to 2.54 Å, and one F atom has moved 1.1 Å away from it. At a charge of +1, it has 2 F at 1.66 to 1.71 Å.", "At a charge of 0, HSE06 leaves a force of 1.5 eV/Å, net of any in the perfect cell, on an atom of a localised state that misses being stable by 0.08 eV, so that state might gain up to some tenths of an eV by relaxing. With self-interaction taken out, the study in r²SCAN traps a hole 2.35 eV from the valence-band top, at a charge of 0. Methods can differ by half an eV or more on such a carrier, even on one structure.", "The remaining notes are on the crystal's structure and ground state.", "Its volume ends 8% smaller than in the measured structure from which it began. The calculation leaves out thermal and zero-point expansion.", "Learned potentials relaxed some other structures of this formula and put them higher, and DFT didn't calculate them, so one may still be lower."]}, "run_times": {"this_property": ["Our DFT code, r²SCAN single point, 2 runs (6 atoms): 6 s (108 k-points) and 7 s (500 k-points) on 4 vCPUs (AMD EPYC).", "Our DFT code, r²SCAN single point with band energies, 3 runs (6 atoms): from 6 s (108 k-points, bands at 16 k-points) to 7 s (7×7×7 k-mesh, bands at 4 k-points) on 4 vCPUs (AMD EPYC), summing to 20 s.", "Our DFT code, HSE06 single point with band energies (6 atoms, 6×6×6 k-mesh, bands at 1 k-point): 26 s on 16 vCPUs (AMD EPYC).", "Our DFT code, r²SCAN DFPT Γ-point phonons, permittivity and Born charges with their ground state (6 atoms, 108 k-points, further k-points of its own for the field's response): 26 s on 4 vCPUs (AMD EPYC).", "pydefect, finite-size charge corrections, 25 runs: 2 to 4 s each on 4 vCPUs (AMD EPYC), summing to 75 s.", "Its runs, timed or not, include those on the perfect crystal, and the semilocal search for the defect's structures."]}}